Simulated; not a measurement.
{"formula": "Ta6Mo5Co", "space_group": "Immm", "property": "magnetic ground state among collinear orders", "method": {"name": "r²SCAN", "program": "dft", "known_error": "On metals of V to Ni other than oxides and halides in our tests, it told rightly whether a magnet has a net moment or is an antiferromagnet in 82 of 96, made strong magnets' net moments 14% too large on average, and gave moments to 13 of 22 that have no magnetic order. Its competing phases and elements may have used any of our builds. Put on one zero, their energies agreed within 0.13 meV per atom in nine of ten, but about one magnetic run in fifty ended in another state."}, "notes": ["The moments are spins alone, and a site's is that within a sphere whose radius is about 0.4 of its atom's shortest bond.", "A label such as Mo1 counts that element's sites, in the structure's order.", "The values with spin–orbit coupling rest on a further run, with no atom moved and the spins started along c. All the others leave it out.", "r²SCAN puts the magnetic metals Cr, Fe and Co too low in energy beside many of their compounds, so one that has been made can seem unstable, most of all where that element is among its competing phases.", "Plain r²SCAN's moments in the antiferromagnetic metals that we tested were about right where the measured ones are large, but 1 to 2 μB too high where those are about 2 μB or less. Plain r²SCAN also gives moments, small or large, to many metals that have no magnetic order."], "caution": "Some of these results are doubtful; see the notes after them.", "structure": {"cell": {"a": 4.509, "b": 6.386, "c": 13.577}, "sites": [["Ta", "4g", 0, 0.2507, 0], ["Ta", "8l", 0, 0.2498, 0.3342], ["Mo", "2b", 0, 0.5, 0.5], ["Mo", "4i", 0, 0, 0.1669], ["Mo", "4j", 0.5, 0, 0.3363], ["Co", "2c", 0.5, 0.5, 0]], "relaxed_in": "r²SCAN", "starting_structure": "a calculated one from the Alexandria database"}, "values": {"magnetic_order": "antiferromagnetic", "kind_of_order_is_decided_in_this_method": true, "net_moment_μB_per_formula_unit": 0.0, "site_moments_μB": {"Mo1": [0.04, -0.04], "Co": [1.25, -1.25]}, "with_spin_orbit": {"sizes_of_spin_moments_μB": {"Co": 1.24}}, "without_it_on_the_same_k_points": {"sizes_of_spin_moments_μB": {"Co": 1.25}}, "list_of_orders": [{"order": "the ground state's order (spins opposed in all of the Co–Co pairs at 4.51 Å, none at 6.39 Å and half at 7.83 Å)", "energy_meV_per_magnetic_atom": -20}, {"order": "spins opposed in all of the Co–Co pairs at 4.51 Å, all at 6.39 Å and half at 7.83 Å", "energy_meV_per_magnetic_atom": -0.4}, {"order": "parallel spins", "energy_meV_per_magnetic_atom": 0}, {"order": "spins opposed in none of the Co–Co pairs at 4.51 Å, none at 6.39 Å and all at 7.83 Å", "energy_meV_per_magnetic_atom": 0.9}]}, "ground_state": {"method": "r²SCAN", "program": "dft", "energy_above_hull_meV_per_atom": 21}, "notes_on_the_results": {"notes": ["By their coarse meshes of k-points, the list's energies can be several meV off.", "Spins are opposed in all of the Co–Co pairs at 4.51 Å and in none at 6.39 Å. The spins form alternating (101) layers, 4.3 Å apart.", "This is the lowest state found from six collinear starts. The list's distances and energies, per Co, are from rougher runs with fewer k-points, on the structure relaxed from parallel spins. With the two compared states relaxed and with the full k-points, this state lies 21 meV per Co below parallel spins. The list leaves out further states, from +19.5 up."]}}